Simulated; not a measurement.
{"formula": "W3Te4Se2", "space_group": "P3m1", "property": "Raman spectrum", "method": {"name": "harmonic modes at Γ, from force constants by displacements in r²SCAN+rVV10, and Born charges and Raman tensors by perturbation theory in r²SCAN, with Placzek's formula for a powder's areas at 532 nm and 300 K, off resonance", "program": "The DFT code, with our own scripts for the modes, their symmetries and their areas", "known_error": "In our tests on 40 insulators, half of 110 measured Raman lines were met within 1.4%, and nine in ten within 7%."}, "notes": ["Strongest means of largest area. Widths aren't calculated, and a narrow line may stand taller.", "Only a few kinds of bond are examined in naming a mode's motion, so it may also stretch others.", "Polar modes are given at their transverse frequencies, with only the Raman area that is scattered within about 15 cm⁻¹ of those. Their longitudinal and oblique waves scatter at other frequencies, and are left out of the lines, the total and the shares.", "Stability away from Γ wasn't calculated.", "The values leave out spin–orbit coupling.", "The remaining notes are on the crystal's structure and ground state.", "The ground state's two gaps alone don't show whether spin–orbit coupling has inverted the bands.", "With spin–orbit coupling a gap in r²SCAN+rVV10 is usually too narrow, unless the bands are inverted, so it needn't be nearer the real one than the gap without."], "caution": "Some of these results are doubtful; see the notes after them.", "values": {"lines_allowed_by_symmetry": 16, "strongest_line_cm-1": null, "strongest_line_percent_of_area": null, "strongest_line_efficiency_1e-9_per_cm_per_sr": null, "total_efficiency_1e-9_per_cm_per_sr": null, "lines": [{"frequency_cm-1": 6, "symmetry": "E", "area_percent_of_strongest": null, "kinetic_energy_and_motion": "W 48%, Te 26%, Se 25%"}, {"frequency_cm-1": 19, "symmetry": "E", "area_percent_of_strongest": null, "kinetic_energy_and_motion": "Te 48%, W 44%"}, {"frequency_cm-1": 26, "symmetry": "A1", "area_percent_of_strongest": null, "kinetic_energy_and_motion": "W 45%, Te 44%"}, {"frequency_cm-1": 30, "symmetry": "A1", "area_percent_of_strongest": null, "kinetic_energy_and_motion": "W 48%, Te 30%, Se 22%"}, {"frequency_cm-1": 124, "symmetry": "E", "area_percent_of_strongest": null, "kinetic_energy_and_motion": "Te 100%"}, {"frequency_cm-1": 125, "symmetry": "E", "area_percent_of_strongest": null, "kinetic_energy_and_motion": "Te 100%"}, {"frequency_cm-1": 166, "symmetry": "E", "area_percent_of_strongest": null, "kinetic_energy_and_motion": "Se 100%; stretches W–Se"}, {"frequency_cm-1": 182, "symmetry": "A1", "area_percent_of_strongest": null, "kinetic_energy_and_motion": "Te 100%; stretches W–Te"}, {"frequency_cm-1": 184, "symmetry": "A1", "area_percent_of_strongest": null, "kinetic_energy_and_motion": "Te 100%; stretches W–Te"}, {"frequency_cm-1": 202, "symmetry": "E", "area_percent_of_strongest": null, "kinetic_energy_and_motion": "W 58%, Te 42%; stretches W–Te"}, {"frequency_cm-1": 202, "symmetry": "E", "area_percent_of_strongest": null, "kinetic_energy_and_motion": "W 58%, Te 42%; stretches W–Te"}, {"frequency_cm-1": 233, "symmetry": "E", "area_percent_of_strongest": null, "kinetic_energy_and_motion": "Se 54%, W 46%; stretches W–Se"}, {"frequency_cm-1": 248, "symmetry": "A1", "area_percent_of_strongest": null, "kinetic_energy_and_motion": "Se 90%; stretches W–Se"}, {"frequency_cm-1": 249, "symmetry": "A1", "area_percent_of_strongest": null, "kinetic_energy_and_motion": "W 55%, Te 40%; stretches W–Te"}, {"frequency_cm-1": 251, "symmetry": "A1", "area_percent_of_strongest": null, "kinetic_energy_and_motion": "W 55%, Te 41%; stretches W–Te"}, {"frequency_cm-1": 293, "symmetry": "A1", "area_percent_of_strongest": null, "kinetic_energy_and_motion": "Se 54%, W 46%; stretches W–Se"}], "optical_modes_by_where_symmetry_allows_them": {"Raman and infrared": "8A1 + 8E"}, "mean_electronic_permittivity": 13.09}, "structure": {"cell": {"a": 3.451, "c": 21.485}, "sites": [["W", "1a", 0, 0, 0], ["W", "1a", 0, 0, 0.348], ["W", "1b", "1/3", "2/3", 0.6652], ["Te", "1a", 0, 0, 0.5798], ["Te", "1a", 0, 0, 0.7506], ["Te", "1b", "1/3", "2/3", 0.0853], ["Te", "1b", "1/3", "2/3", 0.9146], ["Se", "1b", "1/3", "2/3", 0.2729], ["Se", "1b", "1/3", "2/3", 0.4232]], "relaxed_in": "r²SCAN+rVV10", "starting_structure": "a calculated one from the Alexandria database"}, "ground_state": {"method": "r²SCAN+rVV10", "program": "dft", "energy_above_hull_meV_per_atom": 61, "magnetic_order": "none"}, "notes_on_the_results": {"notes": ["In r²SCAN+rVV10 the least direct gap is only 0.43 eV, under our limit of 0.7 eV, below which a response of third order depends strongly on the gap, and may not be converged. So the lines' areas are unsettled, and nothing that rests on them counts as a value.", "Its lines under 50 cm⁻¹ aren't counted among the strongest, in the shares or in the efficiencies. They lie close to the laser's own line, and their areas go nearly as the inverse square of an unsure frequency. As calculated, and in percent of the strongest line above 50 cm⁻¹, those areas are 14 at 6, 6 at 19, 6 at 26 and 1 at 30 cm⁻¹.", "By the unsettled areas, the line of largest area above 50 cm⁻¹, at 184 cm⁻¹ and of symmetry A1, has an efficiency of 5875 × 10⁻⁹ per cm and steradian, and 78% of the area of all the transverse lines above 50 cm⁻¹. Together, they have 7577 × 10⁻⁹ per cm and steradian.", "In the vibration at 184 cm⁻¹, with the largest move of an atom taken as 0.1 Å, the first-order changes of length include +0.05 to +0.07 Å for W–Te (2.71 Å long).", "For the three strongest lines above 50 cm⁻¹ by the unsettled areas, the sites with at least 15% of the kinetic energy are: Te2 (31%), Te1 (31%), Te4 (19%) and Te3 (19%) in the A1 line at 184 cm⁻¹; W2 (46%), Se1 (27%) and Se2 (27%) in the E line at 233 cm⁻¹; Se2 (46%) and Se1 (44%) in the A1 line at 248 cm⁻¹. An element's sites are numbered in the structure's order.", "With a least direct gap of only 0.43 eV in r²SCAN+rVV10, the Raman strengths are rough, and in our test a gap of 1.2 eV gave ZnO the wrong strongest line. They grow fast as a gap narrows, so any error in the gap shows in them, and a laser of 2.33 eV that is near the real gap, or above it, gives other strengths, by resonance.", "The lowest frequency is too near zero to tell whether the crystal would distort, since for such a vibration a real one under 20 cm⁻¹ can't be told from an imaginary one.", "The remaining notes are on the crystal's structure and ground state.", "In a separate calculation of its elastic constants at 0 K, a strain lowered the structure's energy, so it came out mechanically unstable. These values are for it undistorted.", "In r²SCAN+rVV10, a gap as narrow as this crystal's is often half the real one, or less."]}, "run_times": {"this_property": ["r²SCAN+rVV10 finite-difference Γ-point phonons with their ground state (9 atoms, 225 k-points): 4.3 min on 16 vCPUs (Intel Xeon).", "r²SCAN DFPT permittivity and Born charges with their ground state (9 atoms, 225 k-points, further k-points of its own for the field's response): 70 s on 16 vCPUs (AMD EPYC).", "r²SCAN DFPT Raman tensors and χ⁽²⁾ with their ground state (9 atoms, 98 k-points, 288-point k-mesh for the density and further k-points of its own for the field's response): 8.2 min on 16 vCPUs (Intel Xeon).", "Together these used 3.7 vCPU-hours."]}}